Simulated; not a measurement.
{"formula": "GaSnBrCl4", "space_group": "C2/m", "property": "band gap", "method": {"name": "HSE06, without phonons or spin–orbit coupling, but for the values that name the coupling", "program": "dft", "known_error": "In our tests on 31 oxides and halides of Zn, Cd, Ga, In, Ge, Sn or Sb, HSE06's gap was nearly always narrower than the measured one, by 0.55 eV on average."}, "notes": ["HSE06's band edges were sought on its k-mesh, at points where the ground state's bands lie at or near their edges, and where its own levels pointed to a narrower gap. So a place that symmetry doesn't fix is usually taken from those bands, and is only rough.", "The change that spin–orbit coupling makes to the gap is from HSE06 made self-consistent with it.", "Coordinates of k are in the reciprocal axes of the conventional cell."], "values": {"band_gap_eV": 3.92, "gap_type": "indirect", "valence_top_at": "zone-boundary point k = (0.5, 0.5, −0.5)", "conduction_bottom_at": "near k = (0.02, 0.56, −0.5)", "least_direct_gap_eV": 3.97, "least_direct_gap_at": "near k = (0.24, 0.52, −0.51)", "band_gap_with_spin_orbit_eV": 3.87, "least_direct_gap_with_spin_orbit_eV": 3.93}, "structure": {"cell": {"a": 11.614, "b": 9.043, "c": 9.533, "beta": 114.28}, "sites": [["Ga", "4i", 0.1396, 0, 0.3381], ["Sn", "4i", 0.438, 0, 0.7636], ["Br", "4i", 0.3316, 0, 0.9695], ["Cl", "4i", 0.1588, 0, 0.5761], ["Cl", "4i", 0.3315, 0, 0.3547], ["Cl", "8j", 0.0245, 0.1862, 0.2056]], "relaxed_in": "r²SCAN+rVV10", "starting_structure": "a calculated one from the Alexandria database"}, "ground_state": {"method": "r²SCAN+rVV10", "program": "dft", "energy_above_hull_meV_per_atom": 32, "band_gap_eV": 3.34, "band_gap_with_spin_orbit_eV": 3.3, "magnetic_order": "none"}, "notes_on_the_results": {"notes": ["At their nearest, the two edges' k-points lie 0.29 Å⁻¹ apart."]}, "run_times": {"this_property": ["HSE06 single point with band energies, 2 runs (14 atoms): 24 s (12 k-points, bands at 6 k-points) and 30 s (9 k-points, bands at 3 k-points) on 16 vCPUs (Intel Xeon).", "HSE06+SOC single point with band energies (14 atoms, 9 k-points, bands at 3 k-points): 1.8 min on 16 vCPUs (Intel Xeon).", "Together these used 44 vCPU-minutes."]}}